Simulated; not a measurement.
{"formula": "Na2SnF6", "space_group": "P4_2/mnm", "property": "elastic stiffness", "method": {"name": "r²SCAN, from the stresses under strains of about 1% with the atoms relaxed, at 0 K", "program": "dft", "known_error": "In our tests of r²SCAN on semiconductors and insulators without moments, the bulk modulus was typically 6% from the measured one (167 crystals), and the shear modulus 4%, mostly too high (57)."}, "notes": ["The constants are the independent ones, in Voigt's notation, with x along a and y in the plane of a and b.", "The first three moduli are a polycrystal's, as Hill's means of Reuss's and Voigt's bounds, and they give the sound speeds and the Debye temperature. The hydrostatic bulk modulus is a single crystal's, in the limit of zero pressure. The minimum conductivity is Cahill's estimate of what vibrations alone would carry in the same solid fully disordered, at high temperature, and isn't the crystal's.", "An elastically stable crystal can still have unstable vibrations.", "The values leave out spin–orbit coupling.", "The remaining notes are on the crystal's structure and ground state.", "The gap of a halide in r²SCAN is typically 25 to 35% too narrow, by our tests."], "caution": "Some of these results are doubtful; see the notes after them.", "structure": {"cell": {"a": 5.043, "c": 10.069}, "sites": [["Na", "4e", 0, 0, 0.3363], ["Sn", "2a", 0, 0, 0], ["F", "4f", 0.2772, 0.2772, 0], ["F", "8j", 0.3135, 0.3135, 0.3549]], "relaxed_in": "r²SCAN", "starting_structure": "a calculated one from the Materials Project"}, "values": {"bulk_modulus_GPa": 41.0, "shear_modulus_GPa": 17.7, "young_modulus_GPa": 46.5, "poisson_ratio": 0.31, "elastically_stable": true, "elastic_constants_GPa": {"C11": 54.4, "C12": 40.3, "C13": 25.3, "C33": 79.6, "C44": 14.5, "C66": 42.6}, "density_g_per_cm3": 3.61, "hydrostatic_bulk_modulus_GPa": 41.0, "bulk_modulus_bounds_GPa": [41.0, 41.1], "shear_modulus_bounds_GPa": [14.6, 20.8], "universal_anisotropy_index": 2.1, "bulk_over_shear_modulus": 2.32, "young_moduli_along_x_y_z_GPa": [23.9, 23.9, 66.1], "linear_compressibilities_along_x_y_z_per_TPa": [8.68, 8.68, 7.05], "longitudinal_sound_speed_km_per_s": 4.23, "transverse_sound_speed_km_per_s": 2.21, "mean_sound_speed_km_per_s": 2.48, "debye_temperature_K": 304, "minimum_lattice_thermal_conductivity_W_per_m_K": 0.82}, "measured": ["Measured on Na2SnF6 (tetragonal): density 3.64 g/cm³."], "ground_state": {"method": "r²SCAN", "program": "dft", "energy_above_hull_meV_per_atom": 0, "magnetic_order": "none"}, "notes_on_the_results": {"notes": ["The crystal is so anisotropic that its polycrystal's shear modulus, and what follows from that, is only a rough guide."]}, "run_times": {"this_property": ["r²SCAN relaxation in a fixed cell for the elastic constants, 4 runs (18 atoms, 64 k-points): from 9 s (4 steps) to 16 s (6 steps) on 16 vCPUs (AMD EPYC), summing to 48 s.", "r²SCAN relaxation in a fixed cell for the elastic constants (18 atoms, 64 k-points, 1 step): 10 s on 4 vCPUs (AMD EPYC).", "Together these used 13 vCPU-minutes."]}}